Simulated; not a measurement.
{"formula": "CuAl5Se8", "space_group": "F-43m", "property": "lattice thermal conductivity", "of": {"temperature_K": 300}, "method": {"name": "the phonons' Boltzmann equation with three-phonon, four-phonon and isotope scattering, and wave-like tunnelling between branches, on forces from r²SCAN", "program": "The DFT code, phono3py 4.13 and FourPhonon 1.3, with our own scripts for the force constants", "known_error": "In our test of r²SCAN near 300 K on 44 crystals that are bonded in three dimensions, it lay typically 13% above single crystals' measured values and 50% above polycrystals', and one in ten was off by a factor of 2."}, "notes": ["The crystal is taken as perfectly ordered, and any mixing of its elements on one kind of site, as in a solid solution, would usually lower the conductivity, and greatly if their masses differ widely.", "The conductivity is a mean over directions, for the perfect lattice as it is at 0 K, whether or not that survives to this temperature.", "The force constants were fitted to the forces in 56 randomly displaced supercells, with Born charges found by perturbation theory with r²SCAN.", "The strongest bonds set the cubic forces' share, which says little of a loosely held atom.", "The carriers' medians are weighted by the heat that each mode carries, and that of the free path needn't be the product of the other two. These medians follow whichever modes still carry the heat, so more scattering can raise them.", "Branches are counted from the lowest at each wavevector.", "The phonons' mesh has 729 wavevectors, and a listed mode's share of the heat is that of all its equivalent wavevectors together. The modes nearest Γ also stand for the longer waves that the mesh misses, so their shares, and those of the lowest frequencies, depend on the mesh.", "Tunnelling between branches is in the conductivity, and is left out of the shares of the heat and of the medians.", "An element's sites are numbered in the order in which the structure lists them.", "Wavevectors q are in the reciprocal axes of the conventional cell.", "The remaining notes are on the crystal's structure and ground state.", "r²SCAN puts Cu's and Ag's filled d levels too high, so such a compound's gap is typically 0.6 to 1.1 eV too narrow, and can close."], "caution": "The crystal's structure or ground state is in some doubt; see the notes after the results.", "structure": {"cell": {"a": 10.544}, "sites": [["Cu", "4a", 0, 0, 0], ["Al", "4c", 0.25, 0.25, 0.25], ["Al", "16e", 0.632, 0.632, 0.632], ["Se", "16e", 0.3834, 0.3834, 0.3834], ["Se", "16e", 0.8688, 0.8688, 0.8688]], "relaxed_in": "r²SCAN", "starting_structure": "a calculated one from the Materials Project"}, "values": {"conductivity_W_per_m_K": 5.6, "isotopically_pure_conductivity_W_per_m_K": 5.7, "conductivity_in_100_nm_grains_W_per_m_K": 3.1, "frequency_below_which_heat_is_carried_in_100_nm_grains_cm-1": {"50%": 59, "90%": 151}, "percent_of_heat_by_the_lowest_three_branches_in_100_nm_grains": 72, "lattice_thermal_diffusivity_mm2_per_s": 3.1, "isochoric_heat_capacity_MJ_per_m3_K": 1.82, "heat_carriers": {"median_free_path_nm": 76, "median_speed_km_per_s": 2.9, "median_lifetime_ps": 23, "percent_of_heat_capacity_that_carries_half_the_heat": 0.56}, "frequency_below_which_heat_is_carried_cm-1": {"50%": 47, "90%": 122}, "percent_of_heat_by_frequency_cm-1": {"0 to 20": 8, "20 to 40": 38, "40 to 60": 24, "60 to 80": 14, "80 to 100": 3, "100 to 120": 2, "120 to 140": 4, "140 to 160": 2, "over 160": 5}, "percent_of_heat_by_branch": {"1": 25, "2": 36, "3": 24, "4": 1, "5": 1, "6": 1, "7 to 42": 12}, "modes_that_carry_the_most_heat": [{"branch": 3, "at": "q = (1/9, 1/9, 1/9)", "equivalent_wavevectors": 8, "frequency_cm-1": 34, "speed_km_per_s": 5.6, "lifetime_ps": 56, "percent_of_heat": 9.2}, {"branch": 2, "at": "q = (2/9, 0, 0)", "equivalent_wavevectors": 6, "frequency_cm-1": 24, "speed_km_per_s": 3.3, "lifetime_ps": 140, "percent_of_heat": 5.8}, {"branch": 1, "at": "q = (2/9, 0, 0)", "equivalent_wavevectors": 6, "frequency_cm-1": 24, "speed_km_per_s": 3.3, "lifetime_ps": 140, "percent_of_heat": 5.8}, {"branch": 2, "at": "q = (2/9, 2/9, 0)", "equivalent_wavevectors": 12, "frequency_cm-1": 34, "speed_km_per_s": 3.3, "lifetime_ps": 72, "percent_of_heat": 4.9}, {"branch": 2, "at": "q = (1/3, 1/9, 1/9)", "equivalent_wavevectors": 24, "frequency_cm-1": 36, "speed_km_per_s": 2.9, "lifetime_ps": 46, "percent_of_heat": 4.3}, {"branch": 3, "at": "q = (1/3, 1/9, 1/9)", "equivalent_wavevectors": 24, "frequency_cm-1": 59, "speed_km_per_s": 4.9, "lifetime_ps": 15, "percent_of_heat": 4.2}, {"branch": 1, "at": "q = (1/9, 1/9, 1/9)", "equivalent_wavevectors": 8, "frequency_cm-1": 16, "speed_km_per_s": 2.5, "lifetime_ps": 110, "percent_of_heat": 3.9}, {"branch": 2, "at": "q = (1/9, 1/9, 1/9)", "equivalent_wavevectors": 8, "frequency_cm-1": 16, "speed_km_per_s": 2.5, "lifetime_ps": 110, "percent_of_heat": 3.9}], "heat_capacity_weighted_anharmonic_linewidth_percent_of_frequency": 2.1, "cubic_forces_at_classical_thermal_displacements_percent_of_harmonic": 18, "four_phonon_percent_of_heat_carrying_phonons_scattering": 6, "tunnelling_percent_of_conductivity": 6}, "ground_state": {"method": "r²SCAN", "program": "dft", "energy_above_hull_meV_per_atom": 30, "magnetic_order": "none"}, "notes_on_the_results": {"notes": ["The conductivity would be 6% higher without four-phonon scattering, and unchanged in the relaxation-time approximation.", "Our own correction for the longest sound waves, which phono3py's mesh samples poorly, gives 14% of the conductivity.", "The grains' walls are taken to scatter every phonon. The conductivity in grains includes 0.29 W/(m K) of tunnelling, which was calculated again with the walls' scattering added to the modes' widths.", "Tunnelling isn't calculated again for the mean values without four-phonon scattering and with one isotope of each element, but is held at 0.34 W/(m K).", "By the fitted force constants, the lowest optical mode at Γ is 89 cm⁻¹, with 74% of its kinetic energy on Se (70% on Se2) and 26% on Al (26% on Al2); and the lowest mode of the waves that double the cell, at L, is 53 cm⁻¹, moving the atoms mostly across the wavevector, with 68% of its kinetic energy on Se (46% on Se2 and 22% on Se1), 16% on Al (16% on Al2) and 16% on Cu. A mode can be low because its atoms are heavy, so these shares needn't show which atom is held most loosely.", "A separate calculation of its harmonic spectrum, by frozen waves, found no imaginary mode at its own wavevectors.", "The remaining notes are on the crystal's structure and ground state.", "The crystal lies 30 meV per atom above another structure of this formula, one built by analogy with a form of CuIn₅Te₈, in space group C2."]}, "run_times": {"this_property": ["Drawing of randomly displaced supercells: 1 s on 4 vCPUs (AMD EPYC).", "r²SCAN single point, 32 runs: from 31 s (70 atoms, 6 k-points) to 2.5 min (56 atoms, 12 k-points) on 4 vCPUs, summing to 35 min.", "r²SCAN single point, 27 runs: from 7 s (42 atoms, 12 k-points) to 61 s (56 atoms, 12 k-points) on 16 vCPUs, summing to 11 min.", "r²SCAN single point (70 atoms, 9 k-points): 4 s on one H100 GPU.", "r²SCAN DFPT permittivity and Born charges with their ground state (14 atoms, 5×5×5 k-mesh, further k-points of its own for the field's response): 46 s on 4 vCPUs (Intel Xeon 6975P-C).", "phono3py and FourPhonon, phonon Boltzmann transport with three-phonon scattering and randomly sampled four-phonon processes, after a fit of force constants to given forces (14 atoms, 729 three-phonon q-points): 89 s on 16 vCPUs (AMD EPYC).", "Together these used 5.7 vCPU-hours and 4 s of an H100."]}}